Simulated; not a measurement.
{"formula": "Cu2SiS3", "space_group": "Cc", "property": "lattice thermal conductivity", "of": {"temperature_K": 300}, "method": {"name": "the phonons' Boltzmann equation with three-phonon, four-phonon and isotope scattering, and wave-like tunnelling between branches, on forces from r²SCAN", "program": "The DFT code, phono3py 4.13 and FourPhonon 1.3, with our own scripts for the force constants", "known_error": "In our test of r²SCAN near 300 K on 44 crystals that are bonded in three dimensions, it lay typically 13% above single crystals' measured values and 50% above polycrystals', and one in ten was off by a factor of 2."}, "notes": ["The crystal is taken as perfectly ordered, and any mixing of its elements on one kind of site, as in a solid solution, would usually lower the conductivity, and greatly if their masses differ widely.", "The conductivity is a mean over directions, for the perfect lattice as it is at 0 K, whether or not that survives to this temperature.", "The force constants were fitted to the forces in 142 randomly displaced supercells, with Born charges found by perturbation theory with r²SCAN.", "The strongest bonds set the cubic forces' share, which says little of a loosely held atom.", "The carriers' medians are weighted by the heat that each mode carries, and that of the free path needn't be the product of the other two. These medians follow whichever modes still carry the heat, so more scattering can raise them.", "Branches are counted from the lowest at each wavevector.", "The phonons' mesh has 810 wavevectors, and a listed mode's share of the heat is that of all its equivalent wavevectors together. The modes nearest Γ also stand for the longer waves that the mesh misses, so their shares, and those of the lowest frequencies, depend on the mesh.", "Tunnelling between branches is in the conductivity, and is left out of the shares of the heat and of the medians.", "An element's sites are numbered in the order in which the structure lists them.", "Wavevectors q are in the reciprocal axes of the conventional cell.", "The remaining notes are on the crystal's structure and ground state.", "A crystal with this formula and space group has been made, but this one began from another, predicted structure, and needn't have the same arrangement of atoms.", "r²SCAN puts Cu's and Ag's filled d levels too high, so such a compound's gap is typically 0.6 to 1.1 eV too narrow, and can close."], "caution": "The crystal's structure or ground state is in some doubt; see the notes after the results.", "values": {"conductivity_W_per_m_K": 4.5, "conductivity_by_axis_W_per_m_K": {"a": 4.8, "b": 4.2, "c": 4.7}, "principal_conductivities_W_per_m_K": [4.2, 4.2, 5.0], "isotopically_pure_conductivity_W_per_m_K": 4.5, "conductivity_in_100_nm_grains_W_per_m_K": 2.0, "conductivity_by_axis_within_one_100_nm_grain_W_per_m_K": {"a": 2.1, "b": 1.9, "c": 2.1}, "frequency_below_which_heat_is_carried_in_100_nm_grains_cm-1": {"50%": 49, "90%": 78}, "percent_of_heat_by_the_lowest_three_branches_in_100_nm_grains": 88, "lattice_thermal_diffusivity_mm2_per_s": 2.2, "isochoric_heat_capacity_MJ_per_m3_K": 2.07, "heat_carriers": {"median_free_path_nm": 130, "median_speed_km_per_s": 3.0, "median_lifetime_ps": 37, "percent_of_heat_capacity_that_carries_half_the_heat": 0.22}, "frequency_below_which_heat_is_carried_cm-1": {"50%": 38, "90%": 64}, "percent_of_heat_by_frequency_cm-1": {"0 to 20": 12, "20 to 30": 21, "30 to 40": 26, "40 to 50": 16, "50 to 60": 12, "60 to 70": 6, "70 to 80": 2, "over 80": 4}, "percent_of_heat_by_branch": {"1": 40, "2": 36, "3": 19, "4": 1, "5": 1, "6": 0, "7 to 36": 4}, "modes_that_carry_the_most_heat": [{"branch": 2, "at": "q = (0, 1/5, 0)", "equivalent_wavevectors": 2, "frequency_cm-1": 22, "speed_km_per_s": 3.5, "lifetime_ps": 130, "percent_of_heat": 3.2}, {"branch": 1, "at": "q = (1/9, 1/5, 0)", "equivalent_wavevectors": 4, "frequency_cm-1": 25, "speed_km_per_s": 3.4, "lifetime_ps": 82, "percent_of_heat": 3.2}, {"branch": 2, "at": "q = (1/9, 0, 0)", "equivalent_wavevectors": 2, "frequency_cm-1": 18, "speed_km_per_s": 3.0, "lifetime_ps": 180, "percent_of_heat": 3.1}, {"branch": 1, "at": "q = (1/9, 1/5, 1/9)", "equivalent_wavevectors": 4, "frequency_cm-1": 26, "speed_km_per_s": 2.8, "lifetime_ps": 110, "percent_of_heat": 3.0}, {"branch": 3, "at": "q = (0, 1/5, 0)", "equivalent_wavevectors": 2, "frequency_cm-1": 37, "speed_km_per_s": 5.9, "lifetime_ps": 42, "percent_of_heat": 3.0}, {"branch": 2, "at": "q = (1/9, 0, 1/9)", "equivalent_wavevectors": 2, "frequency_cm-1": 26, "speed_km_per_s": 3.4, "lifetime_ps": 120, "percent_of_heat": 2.9}, {"branch": 3, "at": "q = (1/9, 0, 0)", "equivalent_wavevectors": 2, "frequency_cm-1": 39, "speed_km_per_s": 5.9, "lifetime_ps": 38, "percent_of_heat": 2.7}, {"branch": 2, "at": "q = (0, 0, 1/9)", "equivalent_wavevectors": 2, "frequency_cm-1": 18, "speed_km_per_s": 3.0, "lifetime_ps": 140, "percent_of_heat": 2.6}], "heat_capacity_weighted_anharmonic_linewidth_percent_of_frequency": 3.7, "cubic_forces_at_classical_thermal_displacements_percent_of_harmonic": 21, "four_phonon_percent_of_heat_carrying_phonons_scattering": 12, "tunnelling_percent_of_conductivity": 3}, "measured": ["Measured: thermal conductivity 1.2 W/(m K) (low-temperature allotrope, polycrystal, 298 K)."], "structure": {"cell": {"a": 6.308, "b": 11.103, "c": 6.289, "beta": 71.7}, "sites": [["Cu", "4a", -0.0003, 0.0874, -0.0027], ["Cu", "4a", 0, 0.2549, 0.5], ["Si", "4a", 0.0215, 0.4152, 0.9771], ["S", "4a", 0.3716, 0.4158, 0.8803], ["S", "4a", 0.3868, 0.0757, 0.8526], ["S", "4a", 0.3821, 0.2387, 0.3797]], "relaxed_in": "r²SCAN", "starting_structure": "a calculated one from the Open Quantum Materials Database"}, "ground_state": {"method": "r²SCAN", "program": "dft", "energy_above_hull_meV_per_atom": 6, "magnetic_order": "none"}, "notes_on_the_results": {"notes": ["The direction of the lowest principal value lies 32° from the normal to a and b.", "The conductivity would be 13% higher without four-phonon scattering, and unchanged in the relaxation-time approximation.", "Our own correction for the longest sound waves, which phono3py's mesh samples poorly, gives 20% of the conductivity.", "The grains' walls are taken to scatter every phonon. The conductivity in grains includes 0.16 W/(m K) of tunnelling, which was calculated again with the walls' scattering added to the modes' widths. The values by axis within one grain include tunnelling.", "Tunnelling isn't calculated again for the mean values without four-phonon scattering and with one isotope of each element, but is held at 0.16 W/(m K).", "By the fitted force constants, the lowest optical mode at Γ is 70 cm⁻¹, moving the atoms mostly along a, with 81% of its kinetic energy on Cu (42% on Cu2 and 39% on Cu1) and 17% on S; and the lowest mode of the waves that double the cell, at q = (0, 0, 1/2), is 56 cm⁻¹, with 68% of its kinetic energy on Cu (37% on Cu2 and 31% on Cu1) and 26% on S. A mode can be low because its atoms are heavy, so these shares needn't show which atom is held most loosely.", "A separate calculation of its harmonic spectrum, by frozen waves, found no imaginary mode at its own wavevectors.", "The remaining notes are on the crystal's structure and ground state.", "The crystal's relaxation moved far from the starting structure."]}, "run_times": {"this_property": ["Drawing of randomly displaced supercells: 2 s on 4 vCPUs (AMD EPYC).", "r²SCAN single point, 116 runs: from 7 s (48 atoms, 2×2×2 k-mesh) to 24 s (60 atoms, 18 k-points) on 16 vCPUs, summing to 24 min.", "r²SCAN single point, 30 runs (36 atoms): from 15 s (9 k-points) to 23 s (12 k-points) on 4 vCPUs (AMD EPYC), summing to 9.5 min.", "r²SCAN DFPT permittivity and Born charges with their ground state (12 atoms, 80 k-points, further k-points of its own for the field's response): 51 s on 16 vCPUs (AMD EPYC).", "phono3py and FourPhonon, phonon Boltzmann transport with three-phonon scattering and randomly sampled four-phonon processes, after a fit of force constants to given forces (12 atoms, 810 three-phonon q-points): 12 min on 16 vCPUs (AMD EPYC).", "Together these used 11 vCPU-hours."]}}